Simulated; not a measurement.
{"formula": "Tl2CdMnF6", "space_group": "Fm-3m", "property": "altermagnetism and spin splitting", "method": {"name": "r²SCAN+U (U = 1.7 eV on Mn)", "program": "dft", "known_error": "Its classing of a given order agreed with a second analysis for all 137 antiferromagnets in our tests, so it is as sure as the calculated order and structure."}, "notes": ["The values leave out spin–orbit coupling.", "The remaining notes are on the crystal's structure and ground state.", "In our tests on five chlorides and bromides, the gap in r²SCAN with a U was up to 1.5 eV too narrow. We have tested no fluoride, whose gap may be several eV too narrow.", "With spin–orbit coupling a gap in r²SCAN+U is usually too narrow, so it needn't be nearer the real one than the gap without.", "r²SCAN+U can choose the wrong magnetic order, or give one to a crystal that really has none."], "structure": {"cell": {"a": 8.646}, "sites": [["Tl", "8c", 0.25, 0.25, 0.25], ["Cd", "4a", 0, 0, 0], ["Mn", "4b", 0.5, 0.5, 0.5], ["F", "24e", 0.2567, 0, 0]], "relaxed_in": "r²SCAN+U (U = 1.7 eV on Mn)", "starting_structure": "a calculated one from the Alexandria database"}, "values": {"is_altermagnet": false, "largest_spin_moment_within_a_sphere_μB": 4.24}, "ground_state": {"method": "r²SCAN+U", "program": "dft", "energy_above_hull_meV_per_atom": 0, "magnetic_order": "antiferromagnetic"}, "notes_on_the_results": {"notes": ["In the calculated order, spins are opposed in 2/3 of the Mn–Mn pairs at 6.11 Å and in none at 8.65 Å. The real crystal's pattern can be another.", "It isn't an altermagnet, since a translation takes one spin's atoms to the other's, which makes the two spins' bands the same at every k-point. None of the orders that were searched is one."]}}